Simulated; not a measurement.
{"formula": "Au2CuGe", "space_group": "P4/mmm", "property": "Bader charges", "method": {"name": "r²SCAN, with Bader's analysis of the density", "program": "our DFT code", "known_error": "In our tests on over 100 crystals, our DFT code's and VASP's mean charges of an element differed by 0.01 e in the median, and by about 0.3 e at most, in perchlorates, where our DFT code's match a calculation with all the electrons."}, "notes": ["A Bader charge is not an oxidation state: in a salt it's usually smaller, and in an alloy it also counts how the atoms share the space.", "Our own script averages the atoms' charges, and gives any maximum of the density on a bond between two like atoms of a non-metal or metalloid to those atoms.", "Electrons between the atoms, as in an electride, count as an atom's unless the density has a maximum there.", "The values leave out spin–orbit coupling."], "structure": {"cell": {"a": 3.391, "c": 5.649}, "sites": [["Au", "2g", 0, 0, 0.2406], ["Cu", "1c", 0.5, 0.5, 0], ["Ge", "1d", 0.5, 0.5, 0.5]], "relaxed_in": "r²SCAN", "starting_structure": "a calculated one from the Alexandria database"}, "values": {"mean_charges_e": {"Au": -0.41, "Cu": 0.38, "Ge": 0.43}, "mean_basin_volumes_Å3": {"Au": 19.3, "Cu": 11.6, "Ge": 14.8}}, "ground_state": {"method": "r²SCAN", "program": "our DFT code", "energy_above_hull_meV_per_atom": 137, "magnetic_order": "none"}, "run_times": {"this_property": ["Our DFT code, r²SCAN single point with Bader charges (4 atoms, 3,136 k-points): 24 s on 4 vCPUs (AMD EPYC)."]}}